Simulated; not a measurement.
{"formula": "LaRu", "space_group": "Pnma", "property": "optical response and colour of a metal", "method": {"name": "r²SCAN", "program": "dft", "known_error": "In our tests on 21 metals, its reflectance near 633 nm missed the measured one by 4 percentage points in the median, but by 19 to 28 in copper, TiN and AuAl₂, and in an earlier test by 38 in VN."}, "notes": ["The spectrum is that of independent particles, without local fields or spin–orbit coupling. The free electrons' damping isn't calculated, but taken as 0.1 eV. The transitions between bands are smeared by 0.1 eV, and their lifetimes, which would smooth peaks and dips, are left out.", "A reflectance is a flat surface's at normal incidence, and the colour is that of its mirror reflection in daylight. They and ε are means over polarisations. The film is free-standing and has that mean ε, and the sunlight is AM1.5G. The sphere is far smaller than the wavelength, and a value for a range is a mean over photon energy. The dip is the lowest clear local minimum from 390 to 750 nm, and its place is only rough.", "r²SCAN misplaces the f levels of La, so the transitions from or to them are unreliable.", "The lowest plasmon is taken as the first energy at which ε₁ rises through zero with an ε₂ under 2, or under 5 if that zero is sharp. The strongest peak of energy loss can lie far higher. Over 8 eV ε₁ often grazes zero, so the plasmon can be many eV wide, and another zero could have counted. Its energy hasn't been tested against measurement."], "caution": "The crystal's structure or ground state is in some doubt; see the notes after the results.", "values": {"unscreened_plasma_energy_of_free_electrons_eV": 1.77, "least_unscreened_plasma_energy_over_polarisations_eV": 1.59, "polarisation_of_plasmon_and_onset": "along b", "lowest_plasmon_eV": 10.04, "interband_onset_eV": null, "reflectance_percent": {"450 nm": 54, "550 nm": 54, "633 nm": 56, "650 nm": 56}, "permittivity_at_633_nm": {"ε1": 1.6, "ε2": 25}, "dip_in_reflectance": {"wavelength_nm": 570, "reflectance_percent": 54}, "interband_ε2": {"0.5 eV": 44, "0.75 eV": 41, "1 eV": 39, "1.25 eV": 37, "1.5 eV": 34, "2 eV": 24, "3 eV": 19, "5 eV": 7.3}, "colour_CIELAB": {"L*": 79, "a*": 1, "b*": -1, "C*": 1}, "sunlight_absorbed_by_an_opaque_piece_percent": 43, "daylight_through_a_10_nm_film_percent": 19, "width_of_hyperbolic_range_eV": 0.0, "absorption_of_a_small_sphere_in_water_um2_per_um3": {"400 to 700 nm": 11, "700 to 1350 nm": 3.6}, "mean_interband_ε2_from_800_to_2500_nm": 39}, "structure": {"cell": {"a": 8.571, "b": 4.453, "c": 5.374}, "sites": [["La", "4c", 0.1735, 0.25, 0.0551], ["Ru", "4c", 0.0244, 0.25, 0.5701]], "relaxed_in": "r²SCAN", "starting_structure": "a calculated one from the Alexandria database"}, "ground_state": {"method": "r²SCAN", "program": "dft", "energy_above_hull_meV_per_atom": 77, "magnetic_order": "none"}, "notes_on_the_results": {"notes": ["The free electrons' plasma energy is 1.77 eV (1.8 along a, 1.9 along b and 1.6 along c). The plasmon is given for light polarised along b, where the crystal conducts best. That polarisation's ε₁ first rises through zero at 0.18 eV, but with an ε₂ of 112 that is too damped to count as a plasmon. The lowest zero that is sharp, or has little loss, is the plasmon at 10.04 eV.", "For light polarised along b, the ε₂ of the transitions between bands is already over 1 at 0.3 eV, the lowest energy that is looked at, so no onset is given. A clear window, in which it stays under 1 just above the plasmon, is looked for only where the plasmon lies under 5 eV.", "At 633 nm, by axis, ε is 6.8 + 18i along a, −6.5 + 30i along b and 4.4 + 26i along c. Depending on the polarisation, it reflects 47% along a, 64% along b and 55% along c, a contrast of 17 points.", "The absorption of a small sphere of it in water has no strong, clear peak between 0.5 and 5 eV, but rises to 73 μm² per μm³ by 5 eV. The sphere's plasmon needs ε₁ near −3.5 and a small ε₂.", "From 1.57 eV to 3.51 eV, ε₁ is negative for one polarisation and positive for another. But to count as hyperbolic it has to be larger in size than ε₂ in both, and no such range is 0.05 eV wide. Within that stretch it comes nearest at 2.76 eV, where ε is 4.9 + 18i along a, −8.5 + 21i along b and 5.4 + 22i along c.", "The remaining notes are on the crystal's structure and ground state.", "The crystal lies 77 meV per atom above another structure of this formula, one from OQMD in space group P6_3/mmc."]}, "run_times": {"this_property": ["r²SCAN single point with independent-particle optics (8 atoms, 320 k-points, 160-point k-mesh for the optics, 181 bands, k·p interpolation between the k-points): 96 s on 4 vCPUs (AMD EPYC)."]}}